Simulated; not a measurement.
{"formula": "MgSbAsO6", "space_group": "P-31c", "property": "band gap", "method": {"name": "HSE06, without phonons or spin–orbit coupling, but for the values that name the coupling", "program": "dft"}, "notes": ["HSE06's band edges were sought on its k-mesh, at points where the ground state's bands lie at or near their edges, and where its own levels pointed to a narrower gap. So a place that symmetry doesn't fix is usually taken from those bands, and is only rough.", "The change that spin–orbit coupling makes to the gap is from HSE06 made self-consistent with it.", "Coordinates of k are in the reciprocal axes of the conventional cell."], "structure": {"cell": {"a": 4.981, "c": 9.041}, "sites": [["Mg", "2b", 0, 0, 0], ["Sb", "2c", "1/3", "2/3", 0.25], ["As", "2d", "2/3", "1/3", 0.25], ["O", "12i", 0.0216, 0.3677, 0.6354]], "relaxed_in": "r²SCAN", "starting_structure": "a calculated one from the Alexandria database"}, "values": {"band_gap_eV": 4.65, "gap_type": "indirect", "valence_top_at": "near k = (0.25, 0, 0)", "conduction_bottom_at": "Γ", "least_direct_gap_eV": 4.73, "least_direct_gap_at": "Γ", "band_gap_with_spin_orbit_eV": 4.65, "least_direct_gap_with_spin_orbit_eV": 4.73}, "ground_state": {"method": "r²SCAN", "program": "dft", "energy_above_hull_meV_per_atom": 51, "band_gap_eV": 3.45, "band_gap_with_spin_orbit_eV": 3.45, "magnetic_order": "none"}, "notes_on_the_results": {"on_the_method": {"known_error": "In our tests on crystals other than halides to which it gave 4 to 6 eV, HSE06 missed 14 measured band gaps by 0.4 eV on average, nearly always too narrow, and 28 edges of absorption by as much, either way."}}, "run_times": {"this_property": ["HSE06 single point with band energies, 2 runs (18 atoms, 32 k-points): 22 s (bands at 3 k-points) and 24 s (bands at 1 k-point) on 16 vCPUs (AMD EPYC).", "HSE06+SOC single point with band energies (18 atoms, 32 k-points, bands at 1 k-point): 2.7 min on 16 vCPUs (AMD EPYC).", "Together these used 55 vCPU-minutes."]}}